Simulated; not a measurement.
{"formula": "La3Mg3In8", "space_group": "Immm", "property": "electron–phonon coupling and superconductivity", "method": {"name": "Harmonic phonons and their coupling to the electrons by linear response in r²SCAN, without spin–orbit coupling, and then the isotropic Eliashberg equations, with an assumed μ* of 0.13, the conventional value (arXiv:cond-mat/9604124), which we take at the phonons' root mean square energy", "program": "dft", "known_error": "In our tests on 39 superconductors it gave 0.3 to 5.5 times the measured transition temperature, and typically 1.3 times, on 20 its λ was typically 1.5 times the value inferred from experiment, and a few metals that hardly superconduct, or don't, got transitions of up to 12 K."}, "notes": ["The mesh of phonons stands for a supercell 14 Å wide. The electrons' smearing of 0.4 eV, with which the phonons were calculated, can hide a weak charge-density wave. For the sums over the Fermi surface, the phonons and their coupling were interpolated onto a much denser mesh.", "A transition temperature of zero means that none was found down to 0.1 K."], "caution": "Some of these results are doubtful; see the notes after them.", "structure": {"cell": {"a": 4.763, "b": 10.773, "c": 14.348}, "sites": [["La", "2a", 0, 0, 0], ["La", "4i", 0, 0, 0.2989], ["Mg", "2d", 0.5, 0, 0.5], ["Mg", "4h", 0, 0.1913, 0.5], ["In", "8l", 0, 0.2884, 0.1386], ["In", "8l", 0, 0.3668, 0.3452]], "relaxed_in": "r²SCAN", "starting_structure": "a calculated one from the Alexandria database"}, "values": {"electron_phonon_coupling_lambda": 0.34, "lambda_by_the_element_that_moves": {"La": 0.09, "Mg": 0.04, "In": 0.22}, "three_lowest_branches_share_of_lambda_percent": 18, "most_strongly_coupled_share_of_the_zone_that_gives_half_of_lambda_percent": 46, "superconducting_temperature_K": 0.0, "superconducting_temperature_at_other_mu_star_K": {"0.10": 0.15, "0.16": 0}, "superconducting_temperature_anisotropic_K": 0.0, "sommerfeld_coefficient_with_phonon_enhancement_mJ_per_K2_per_mol_of_formula_units": 15, "states_of_both_spins_at_fermi_level_per_eV_per_atom": 0.34, "plasma_energy_eV": 3.0, "root_mean_square_fermi_speed_1e6_m_per_s": 0.51, "coupling_weighted_logarithmic_mean_phonon_energy_meV": 9.7, "coupling_weighted_root_mean_square_phonon_energy_meV": 13, "lambda_times_mean_square_phonon_energy_meV2": 56, "phonon_energy_below_which_half_of_lambda_lies_meV": 9.7, "highest_phonon_energy_meV": 30}, "ground_state": {"method": "r²SCAN", "program": "dft", "energy_above_hull_meV_per_atom": 5, "magnetic_order": "none"}, "notes_on_the_results": {"notes": ["The density of states is averaged over much less than 0.1 eV, and a mean over that range differs from it.", "With an eighth of the points on the mesh for the Fermi surface, λ comes out within 1%. The full mesh's density of states is within 3% of the converged one. The phonons' own mesh wasn't refined. The phonons were calculated directly at none of the wavevectors that would double the primitive cell, so an instability there could be missed."]}, "run_times": {"this_property": ["r²SCAN single point (14 atoms, 45 k-points): 15 s on 4 vCPUs (Intel Xeon).", "r²SCAN single point (14 atoms, 288 k-points): 23 s on 16 vCPUs (Intel Xeon).", "r²SCAN relaxation (14 atoms, 135 k-points, 2 steps): 11 s on 16 vCPUs (Intel Xeon).", "r²SCAN DFPT electron–phonon coupling with its ground state, Boltzmann resistivity and Eliashberg equations (14 atoms, 72 k-points, 9-point q-mesh, 1,944-point fine k- and q-mesh): 65 min on 60 vCPUs (AMD EPYC).", "Together these used 65 vCPU-hours."]}}